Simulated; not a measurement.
{"formula": "MgCdTe2", "space_group": "P3m1", "property": "orbital make-up of the electronic states", "method": {"name": "r²SCAN+rVV10, with Löwdin's projections of the states", "program": "our DFT code", "known_error": "In our tests on 61 crystals, our DFT code and VASP agreed within 0.05 eV on a centre and 1 point on a share nine times in ten, but another choice of orbitals often changes a share by 10 to 60% of itself, and typically moves a centre by 0.1 eV, or by 0.3 for an early metal's d and 0.7 for a metal's p."}, "notes": ["Our DFT code projects the states on free atoms' orbitals, made orthogonal by Löwdin's method, and our own script averages over energy, so counts and shares are approximate.", "A shell's centre is the mean energy of the middle 80% of its filled states, over all its element's atoms, and its marks are the means around their 10% and 90% points. Its count includes its share of the bonds, so a formally empty shell has one too.", "In our tests against measurement (in arXiv:1505.05245 and arXiv:2007.11150), r²SCAN put the d states of Zn and Cd 1.6 to 3.2 eV too high.", "Energies are from the valence-band top, and states are counted down to −17 eV. A shell may have gaps between its marks, so its centre is a mean and needn't be a level. Weight in a distant band can pull a mark far out, and the centre too.", "The shares of the highest filled and the lowest empty state are means over any states that are degenerate with them. Those within 0.3 eV can differ, since a flatter band nearby can outweigh that state.", "These states are calculated without spin–orbit coupling, which would split Te 5p.", "The remaining notes are on the crystal's structure and ground state.", "The gap in r²SCAN+rVV10 is typically 20 to 30% too narrow, by our tests.", "With spin–orbit coupling a gap in r²SCAN+rVV10 is usually too narrow, so it needn't be nearer the real one than the gap without."], "caution": "Some of these results are doubtful; see the notes after them.", "structure": {"cell": {"a": 4.405, "c": 7.344}, "sites": [["Mg", "1a", 0, 0, 0], ["Cd", "1b", "1/3", "2/3", 0.4666], ["Te", "1b", "1/3", "2/3", 0.841], ["Te", "1c", "2/3", "1/3", 0.2866]], "relaxed_in": "r²SCAN+rVV10", "starting_structure": "a calculated one from the Alexandria database"}, "values": {"filled_shells": {"Cd 4d": {"electrons_per_atom": 10.0, "centre_eV": -8.33, "lower_mark_eV": -8.6, "upper_mark_eV": -8.1}, "Te 5s": {"electrons_per_atom": 1.9, "centre_eV": -10.55, "lower_mark_eV": -11.1, "upper_mark_eV": -8.0}, "Te 5p": {"electrons_per_atom": 5.2, "centre_eV": -1.88, "lower_mark_eV": -3.9, "upper_mark_eV": -0.6}}, "shares_within_0.3_eV_of_the_valence_band_top_percent": {"Te 5p": 95, "Cd 4d": 2, "the rest": 3}, "shares_within_0.3_eV_of_the_conduction_band_bottom_percent": {"Te 5p": 21, "Te 5s": 4, "the rest": 74}, "shares_of_the_highest_filled_state_percent": {"Te 5p": 95, "Cd 4d": 2, "the rest": 3}, "shares_of_the_lowest_empty_state_percent": {"Te 5p": 19, "Te 5s": 5, "the rest": 76}}, "ground_state": {"method": "r²SCAN+rVV10", "program": "our DFT code", "energy_above_hull_meV_per_atom": 77, "magnetic_order": "none"}, "notes_on_the_results": {"notes": ["The rest of the states lies in shells that aren't named, such as most elements' outer s, or in no orbital, as between the atoms. At the conduction-band bottom it is so large that the named shells are a poor description. Most metals' empty p shells aren't projected on, so their neighbours' counts and shares take in part of that weight.", "The remaining notes are on the crystal's structure and ground state.", "Another structure of this formula, one from the Materials Project in space group R3m, lies 75 meV per atom below the crystal."]}, "run_times": {"this_property": ["Our DFT code, r²SCAN+rVV10 single point with density of states (4 atoms, 196 k-points, 1,800-point k-mesh for the density of states): 31 s on 4 vCPUs (AMD EPYC)."]}}